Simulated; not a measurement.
{"material": "amorphous Ta₀.₉Sc₀.₁O₂.₄ on Ga₂AsP", "family": "amorphous insulators on silicon, germanium and other cubic channels", "design": {"channel": "Ga2AsP", "host": "Ta", "guest": "Sc", "share": 0.1, "nitrogen": 0}, "what": "one cell of amorphous Ta₀.₉Sc₀.₁O₂.₄", "formula": "Sc3Ta27O72", "method": "Quenched from the melt with the learned potential PET-MAD, which also gave the vibrations, and relaxed with its cell in r²SCAN (our DFT code). The gap with vibrations is from one snapshot, so its difference from the gap at rest is noisy. A gap is at Γ. It passes over one filled level for every 20 anions, and up to as many empty ones that are spread over fewer than ten atoms. The optical permittivity is from r²SCAN in VASP.", "check_against_measurements": {"summary": "This method failed its check, against internal photoemission from one group on 12 channels and photoemission from seven groups on silicon. Between channels, a change in the insulator's conduction edge over the channel's valence edge was 0.68 eV off (root mean square), where 0.5 was allowed and predicting no change gives 0.70. A change of insulator was 0.69 eV off for electrons, against 0.64, and 0.87 for holes, against 0.92. Without silica, both were about twice as far off as predicting no change. Against internal photoemission, the conduction edges of insulators other than silica lay 0.5 eV too low on silicon, on average, and 0.5 eV too high on germanium. Barriers for holes were 0.7 eV too high on average, and Al₂O₃'s and HfO₂'s on silicon 0.9 to 2.3 eV too high. Nine of the alloy channels weren't compared, SiGe among them. The channel's gap, which the barrier for electrons subtracts, is unchecked, as are the density, the permittivity and the bonds.", "properties": {}}, "caveats": ["By our own rule, a cell is partly crystallised if its cations' strongest Bragg peak is over half a perfect crystal's. Glassy ones have 0.15 to 0.4 of it, and some lie between.", "The hybrid's gaps of these glasses can miss those of real films by about 2 eV either way. Silica's is 9.9 eV against a measured 8.9 (Afanas'ev and Stesmans, 2000)."], "quench_ps": 13.8, "partly_crystallised": false, "density_g_cm3": 6.565, "optical_permittivity_zz": 3.824, "gap_ev": {"r2scan": 3.771, "hse06": 4.832, "dielectric_dependent_pbe0": 5.705, "dielectric_dependent_pbe0_with_vibrations": 5.348}, "cations": {"Sc": {"anions_around": 5.333, "median_bond_angstrom": 2.059}, "Ta": {"anions_around": 5.593, "median_bond_angstrom": 1.962}}, "largest_force_left_ev_angstrom": 0.028, "structure_from_learned_potential": {"lattice_angstrom": [[11.609, 0.0, 0.0], [0.0, 11.609, 0.0], [0.0, 0.0, 11.609]], "sites_fractional": [["O", 0.84, 0.6958, 0.6488], ["O", 0.3399, 0.6415, 0.9867], ["O", 0.258, 0.2449, 0.0773], ["O", 0.0938, 0.7744, 0.1694], ["Ta", 0.3238, 0.4693, 0.6075], ["Ta", 0.5489, 0.5593, 0.4536], ["O", 0.3484, 0.8388, 0.1601], ["Ta", 0.0485, 0.7872, 0.3444], ["O", 0.3852, 0.0816, 0.1733], ["O", 0.6243, 0.0245, 0.226], ["Ta", 0.5937, 0.8333, 0.466], ["O", 0.2456, 0.9565, 0.8029], ["O", 0.1889, 0.7985, 0.9652], ["O", 0.2139, 0.419, 0.7171], ["O", 0.3283, 0.0899, 0.6262], ["Ta", 0.3271, 0.2402, 0.2264], ["Ta", 0.3383, 0.8488, 0.4597], ["Ta", 0.7741, 0.9537, 0.2453], ["O", 0.7957, 0.6394, 0.0541], ["Ta", 0.831, 0.6145, 0.5143], ["O", 0.6295, 0.4546, 0.0303], ["O", 0.2832, 0.8471, 0.6105], ["O", 0.6648, 0.1585, 0.4604], ["Sc", 0.917, 0.6989, 0.7951], ["O", 0.4613, 0.7197, 0.4779], ["O", 0.3016, 0.0, 0.4247], ["O", 0.4778, 0.8868, 0.3447], ["O", 0.9975, 0.3149, 0.6862], ["O", 0.8463, 0.5757, 0.3437], ["O", 0.3102, 0.393, 0.2727], ["O", 0.1257, 0.1502, 0.5251], ["O", 0.3424, 0.6031, 0.7275], ["O", 0.047, 0.8032, 0.7544], ["Ta", 0.424, 0.6645, 0.8499], ["O", 0.3199, 0.3125, 0.5423], ["O", 0.8526, 0.0684, 0.1546], ["O", 0.5312, 0.9196, 0.0427], ["O", 0.9244, 0.1022, 0.5638], ["O", 0.4309, 0.1879, 0.3753], ["O", 0.212, 0.779, 0.3903], ["O", 0.9405, 0.7522, 0.4537], ["Ta", 0.248, 0.7329, 0.0993], ["Ta", 0.3768, 0.9472, 0.7078], ["Sc", 0.0595, 0.1576, 0.701], ["O", 0.1773, 0.5126, 0.5262], ["O", 0.7079, 0.2567, 0.2294], ["O", 0.7493, 0.7525, 0.8672], ["Ta", 0.0079, 0.0957, 0.4134], ["O", 0.7111, 0.9165, 0.5557], ["Ta", 0.5837, 0.2484, 0.3462], ["Ta", 0.4714, 0.9538, 0.1878], ["O", 0.6648, 0.6897, 0.4958], ["O", 0.4899, 0.4738, 0.6159], ["O", 0.7637, 0.5226, 0.8233], ["O", 0.5672, 0.7148, 0.9695], ["O", 0.2153, 0.1841, 0.3258], ["O", 0.0671, 0.9577, 0.3655], ["O", 0.9892, 0.5921, 0.1289], ["Ta", 0.6291, 0.3018, 0.0783], ["Ta", 0.226, 0.5187, 0.3459], ["O", 0.2598, 0.6087, 0.2151], ["O", 0.0089, 0.2373, 0.0451], ["O", 0.9062, 0.8309, 0.2413], ["Sc", 0.6381, 0.4526, 0.7075], ["O", 0.7655, 0.8606, 0.0892], ["O", 0.5478, 0.5568, 0.8282], ["O", 0.7059, 0.5006, 0.5493], ["O", 0.0127, 0.5556, 0.7743], ["Ta", 0.9204, 0.7416, 0.0986], ["O", 0.8862, 0.3847, 0.1975], ["O", 0.6894, 0.0026, 0.8898], ["O", 0.6152, 0.2926, 0.7628], ["O", 0.1654, 0.2059, 0.8331], ["O", 0.7271, 0.1114, 0.6966], ["O", 0.9651, 0.8022, 0.9603], ["O", 0.8434, 0.0246, 0.3833], ["Ta", 0.0604, 0.4588, 0.6606], ["O", 0.0785, 0.6205, 0.341], ["O", 0.6935, 0.8444, 0.3367], ["Ta", 0.9666, 0.5069, 0.265], ["O", 0.0966, 0.4162, 0.3153], ["Ta", 0.2932, 0.1604, 0.4868], ["O", 0.4863, 0.0629, 0.776], ["O", 0.7774, 0.2596, 0.0237], ["O", 0.5702, 0.3828, 0.4151], ["O", 0.4842, 0.9198, 0.5673], ["O", 0.4455, 0.8179, 0.7969], ["Ta", 0.8839, 0.2289, 0.1477], ["Ta", 0.6656, 0.8606, 0.9605], ["Ta", 0.1446, 0.1726, 0.9843], ["Ta", 0.7632, 0.0656, 0.5501], ["O", 0.368, 0.53, 0.4441], ["Ta", 0.6844, 0.591, 0.9419], ["O", 0.9705, 0.1978, 0.2995], ["O", 0.5718, 0.5765, 0.3069], ["O", 0.5013, 0.2839, 0.1913], ["O", 0.0137, 0.0325, 0.8062], ["O", 0.1324, 0.0191, 0.0074], ["Ta", 0.6134, 0.142, 0.8205], ["O", 0.5642, 0.2011, 0.9722], ["Ta", 0.0997, 0.904, 0.8632], ["O", 0.9475, 0.5071, 0.5449]]}, "structure_after_r2scan": {"lattice_angstrom": [[11.622, -0.068, 0.111], [-0.068, 11.693, 0.036], [0.111, 0.036, 11.49]], "sites_fractional": [["O", 0.8401, 0.6979, 0.6494], ["O", 0.3378, 0.6398, 0.9866], ["O", 0.2613, 0.2398, 0.0759], ["O", 0.0941, 0.7714, 0.1713], ["Ta", 0.3223, 0.4666, 0.6083], ["Ta", 0.5484, 0.5615, 0.4545], ["O", 0.3467, 0.8392, 0.1611], ["Ta", 0.0503, 0.787, 0.3442], ["O", 0.3889, 0.0806, 0.177], ["O", 0.6265, 0.0205, 0.2249], ["Ta", 0.594, 0.8329, 0.4676], ["O", 0.2471, 0.959, 0.8069], ["O", 0.1912, 0.8015, 0.966], ["O", 0.2076, 0.4219, 0.7202], ["O", 0.3314, 0.0896, 0.629], ["Ta", 0.328, 0.2383, 0.2255], ["Ta", 0.338, 0.8483, 0.4623], ["Ta", 0.7766, 0.9539, 0.2414], ["O", 0.7924, 0.639, 0.0557], ["Ta", 0.8307, 0.6167, 0.5147], ["O", 0.627, 0.4545, 0.029], ["O", 0.2831, 0.8482, 0.6152], ["O", 0.664, 0.1594, 0.4582], ["Sc", 0.919, 0.6996, 0.7947], ["O", 0.4604, 0.7201, 0.4832], ["O", 0.3036, 0.9989, 0.4281], ["O", 0.4787, 0.8836, 0.3449], ["O", 0.9925, 0.3162, 0.6847], ["O", 0.8453, 0.5822, 0.341], ["O", 0.3081, 0.3897, 0.2732], ["O", 0.1269, 0.1474, 0.5289], ["O", 0.3434, 0.6019, 0.7265], ["O", 0.0528, 0.8017, 0.7542], ["Ta", 0.4238, 0.6643, 0.8483], ["O", 0.316, 0.3111, 0.5461], ["O", 0.8502, 0.0732, 0.1497], ["O", 0.5325, 0.9184, 0.041], ["O", 0.9253, 0.1041, 0.5592], ["O", 0.4295, 0.1901, 0.3781], ["O", 0.2099, 0.7795, 0.3958], ["O", 0.9379, 0.7534, 0.4531], ["Ta", 0.2488, 0.733, 0.099], ["Ta", 0.3793, 0.9478, 0.7102], ["Sc", 0.0514, 0.1582, 0.7001], ["O", 0.1755, 0.5091, 0.5261], ["O", 0.7064, 0.2552, 0.2263], ["O", 0.752, 0.7516, 0.8668], ["Ta", 0.0138, 0.0959, 0.4095], ["O", 0.7094, 0.9189, 0.5564], ["Ta", 0.5826, 0.2508, 0.3471], ["Ta", 0.4727, 0.9528, 0.1878], ["O", 0.6636, 0.6909, 0.5005], ["O", 0.488, 0.4685, 0.6168], ["O", 0.761, 0.5236, 0.8212], ["O", 0.5667, 0.7155, 0.9669], ["O", 0.2144, 0.1785, 0.3268], ["O", 0.068, 0.9562, 0.3644], ["O", 0.989, 0.5899, 0.1263], ["Ta", 0.6309, 0.3017, 0.0758], ["Ta", 0.2248, 0.5158, 0.3459], ["O", 0.2607, 0.6084, 0.2156], ["O", 0.0111, 0.2423, 0.0435], ["O", 0.907, 0.8321, 0.2395], ["Sc", 0.6361, 0.4514, 0.7079], ["O", 0.7655, 0.8608, 0.0879], ["O", 0.5462, 0.557, 0.8276], ["O", 0.7041, 0.5025, 0.5486], ["O", 0.0091, 0.5553, 0.775], ["Ta", 0.918, 0.7379, 0.1004], ["O", 0.8858, 0.3836, 0.2073], ["O", 0.6937, 0.0011, 0.8864], ["O", 0.6153, 0.2916, 0.7646], ["O", 0.1616, 0.2053, 0.8295], ["O", 0.7317, 0.1158, 0.6932], ["O", 0.9663, 0.8009, 0.9619], ["O", 0.8459, 0.0251, 0.3797], ["Ta", 0.0567, 0.4594, 0.6604], ["O", 0.0784, 0.6197, 0.344], ["O", 0.6953, 0.8453, 0.3378], ["Ta", 0.9666, 0.5091, 0.267], ["O", 0.0952, 0.4164, 0.3146], ["Ta", 0.2933, 0.1586, 0.4903], ["O", 0.4906, 0.0613, 0.777], ["O", 0.7818, 0.2688, 0.0204], ["O", 0.5728, 0.386, 0.4128], ["O", 0.4839, 0.9213, 0.5675], ["O", 0.4459, 0.8177, 0.7962], ["Ta", 0.8839, 0.2328, 0.1468], ["Ta", 0.6675, 0.8602, 0.958], ["Ta", 0.1444, 0.1728, 0.983], ["Ta", 0.764, 0.0666, 0.5442], ["O", 0.3682, 0.5294, 0.4448], ["Ta", 0.6817, 0.5914, 0.9413], ["O", 0.9743, 0.1956, 0.2941], ["O", 0.5741, 0.5826, 0.3073], ["O", 0.5008, 0.2842, 0.1915], ["O", 0.0114, 0.0275, 0.8034], ["O", 0.1236, 0.0211, 0.0079], ["Ta", 0.6175, 0.1407, 0.8199], ["O", 0.5693, 0.1943, 0.9751], ["Ta", 0.0993, 0.9043, 0.8639], ["O", 0.9456, 0.5092, 0.5421]]}, "run_times": ["r²SCAN and HSE06 on the channel's crystal in our DFT code (8 atoms): 49 s on 16 vCPUs (AMD EPYC).", "melt, quench and vibrations of the glass with PET-MAD, 6 runs (102 atoms): 1,667 to 2,326 s each on 4 vCPUs (AMD EPYC).", "r²SCAN relaxation of the glass in our DFT code, 6 runs (102 atoms): 134 to 610 s each on 16 vCPUs (AMD EPYC, Intel Xeon).", "levels of the glass in our DFT code, once with HSE06 and twice with dielectric-dependent PBE0, 6 runs (102 atoms): 219 to 523 s each on 16 vCPUs (AMD EPYC, Intel Xeon).", "melt and quench of the insulator on the channel with PET-MAD, 10 runs (222 atoms): 832 to 2,370 s each on 16 vCPUs (AMD EPYC).", "r²SCAN relaxation of the stack in our DFT code, 10 runs (222 atoms): 191 to 592 s each on 16 vCPUs (AMD EPYC, Intel Xeon)."]}